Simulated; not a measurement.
{"formula": "CsCeZnS3", "space_group": "Cmcm", "property": "core-level binding energy in X-ray photoemission", "of": {"line": "S 2p3/2"}, "method": {"name": "HSE06 without the valence electrons' spin–orbit coupling, with a core electron taken out of one atom in a supercell of 48 atoms, and the valence electrons relaxed (ΔSCF)", "program": "dft", "known_error": "In our tests without moments, this calculation in HSE06 missed 25 measured lines of B to Ti by 0.45 eV on average, mostly on the low side."}, "notes": ["The spins were started in the crystal's antiferromagnetic order.", "Counted from the valence band's top, an energy tells as much of that top as of the atom's charge, and a spectrum that is counted from the Fermi level would lie higher.", "The sites of S are numbered as the structure lists them, and a value without a site is the mean over its atoms.", "The energies are the calculation's own, with no measured line to set their scale. In the supercell, the DFT code's search for a lower state of the electrons was off. Satellites, vibrations and surfaces are left out.", "The remaining notes are on the crystal's structure and ground state.", "r²SCAN leaves the 4f electron of trivalent Ce at the Fermi level, which can make an insulator a metal. A partly filled 4f shell has several states in r²SCAN, and a calculation can end in one that is up to 0.1 eV per atom above the lowest.", "r²SCAN+rVV10 can choose the wrong magnetic order, or give one to a crystal that really has none."], "caution": "The crystal's structure or ground state is in some doubt; see the notes after the results.", "structure": {"cell": {"a": 4.134, "b": 15.169, "c": 10.957}, "sites": [["Cs", "4c", 0, 0.2614, 0.25], ["Ce", "4a", 0, 0, 0], ["Zn", "4c", 0, 0.5411, 0.25], ["S", "4c", 0, 0.9503, 0.25], ["S", "8f", 0, 0.3813, 0.5694]], "relaxed_in": "r²SCAN+rVV10", "starting_structure": "a calculated one from the Alexandria database"}, "values": {"binding_energy_from_the_valence_band_top_eV": 159.84, "binding_energy_from_the_valence_band_top_by_site_eV": {"S1": 160.16, "S2": 159.67}, "counted_from": "the valence band's top"}, "ground_state": {"method": "r²SCAN+rVV10", "program": "dft", "energy_above_hull_meV_per_atom": 0, "magnetic_order": "antiferromagnetic"}, "notes_on_the_results": {"notes": ["The same calculation in plain r²SCAN gives a mean of 163.85 eV. Part of that difference is the core's own, and alike in all of the element's crystals.", "The hole leaves the supercell charged. The DFT code adds 0.37 eV for its periodic images, with the electrons' permittivity of 4.0 to 5.4 that it gives in PBEsol+U.", "The remaining notes are on the crystal's structure and ground state.", "Beside the open 4f shell of trivalent Ce, the gap in r²SCAN+rVV10 usually opens at the 4f levels, and one of this size was typically a third of HSE06's in our tests."]}, "run_times": {"this_property": ["HSE06 single point (24 atoms, 16 k-points, spin-polarised): 20 min on 16 vCPUs (AMD EPYC).", "PBEsol+U DFPT permittivity and Born charges with their ground state (24 atoms, 60 k-points, 96-point k-mesh for the field's response in a reduced basis, spin-polarised): 9.1 min on 32 vCPUs (AMD EPYC).", "pydefect, image-charge correction: 2 s on 4 vCPUs (Intel Xeon).", "HSE06 ΔSCF core-level binding energy from a ground state and a core-hole run, 2 runs (48 atoms, 8 k-points, spin-polarised): 3.0 to 3.2 h each on 32 vCPUs (Intel Xeon).", "r²SCAN+rVV10 single point (24 atoms, 16 k-points, spin-polarised): 45 s on 16 vCPUs (AMD EPYC).", "r²SCAN single point (24 atoms, 16 k-points, spin-polarised): 29 s on 16 vCPUs (AMD EPYC).", "r²SCAN ΔSCF core-level binding energy from a ground state and a core-hole run, 2 runs (48 atoms, 8 k-points, spin-polarised): 5.1 to 5.2 min each on 16 vCPUs (AMD EPYC).", "Together these used 210 vCPU-hours."]}}